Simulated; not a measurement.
{"formula": "InMoO4", "space_group": "C2/c", "property": "band gap and magnetic moments under pressure", "method": {"name": "r²SCAN+U (U = 2.7 eV on Mo), from cells of slightly less and more volume with the shape and atoms relaxed, at 0 K", "program": "dft", "known_error": "In our tests of r²SCAN on nine mostly stiff crystals without moments, the gap's dE/d ln V was on average 1.0 eV from the measured one and its dE/dP 7 meV per GPa, though a soft crystal's error per GPa can be many times that, and those tests say nothing of a magnet's slopes."}, "notes": ["The remaining notes are on the crystal's structure and ground state.", "The gap in r²SCAN+U may be too narrow, but a U on Mo or W can also open a gap in a crystal that is really a metal.", "r²SCAN+U can choose the wrong magnetic order, or give one to a crystal that really has none.", "A U can give moments to a compound with one d electron that really has none, as it does the metal SrVO₃, and VO₂, whose ions really pair."], "caution": "Some of these results are doubtful; see the notes after them.", "structure": {"cell": {"a": 6.893, "b": 10.992, "c": 4.949, "beta": 132.54}, "sites": [["In", "4e", 0, 0.1381, 0.25], ["Mo", "4e", 0, 0.6011, 0.25], ["O", "8f", 0.1663, 0.2959, 0.6614], ["O", "8f", 0.2427, 0.4642, 0.2308]], "relaxed_in": "r²SCAN+U (U = 2.7 eV on Mo)", "starting_structure": "a calculated one from the Alexandria database"}, "values": {"gap_slope_with_pressure_meV_per_GPa": -7.9, "gap_slope_with_log_volume_eV": 1.18, "least_direct_gap_slope_with_log_volume_eV": -0.64, "log_moment_slope_with_log_volume": 0.23, "hydrostatic_bulk_modulus_GPa": 150}, "ground_state": {"method": "r²SCAN+U", "program": "dft", "energy_above_hull_meV_per_atom": 42, "band_gap_eV": 1.47, "magnetic_order": "antiferromagnetic"}, "notes_on_the_results": {"notes": ["With 2% less and more volume (steps of 0.02 in ln V), and the shape and atoms relaxed, in the same magnetic order, the pressure changes by +3.20 and −2.81 GPa, which is a bulk modulus of 150 GPa. Each 1% of volume changes a by 0.25%, b by 0.67% and c by 0.07%, and the angles too.", "The r²SCAN+U gap changes by −23 meV when squeezed and by +24 meV when stretched, so dE/d ln V is 1.18 eV and dE/dP is −7.9 meV per GPa.", "The least direct gap changes by +12 meV when squeezed and by −14 meV when stretched, so its dE/d ln V is −0.64 eV and its dE/dP is 4.3 meV per GPa.", "The integral of the spin density's size, which is 0.18 μB per atom, changes by −0.44% when squeezed and by +0.47% when stretched, so d ln m/d ln V is 0.23.", "A slope of under 1 eV in the volume is within the method's error, so even its sign is unsure.", "The remaining notes are on the crystal's structure and ground state.", "Another structure of this formula, one from Alexandria in space group Cmmm, lies 33 meV per atom below the crystal.", "A U works against bonds between atoms of Mo or W, and favours moments in their place. In this crystal, atoms of Mo or W have moments, and their polyhedra share edges or faces. Not all such neighbours really bond. But if these do, their moments, their couplings and the gap may be false, and a form with shorter bonds may be more stable. An oxide may also seem much more stable than it is: of 36 with such moments, the U lowered the energy above the hull in 28, and by over 100 meV per atom in 11."]}, "run_times": {"this_property": ["r²SCAN+U relaxation in a fixed cell, 9 runs (24 atoms, 144 k-points, spin-polarised): from 26 s (2 steps) to 49 s (5 steps) on 16 vCPUs (AMD EPYC), summing to 5.8 min.", "r²SCAN+U single point with band energies, 3 runs (24 atoms, 144 k-points, bands at 48 k-points, spin-polarised): 20 to 23 s each on 16 vCPUs (AMD EPYC), summing to 65 s.", "Together these used 1.8 vCPU-hours."]}}